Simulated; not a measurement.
{"step": "SiHCl* → SiCl* + H*", "face": "ScSi(010)", "about": "Part of a network of reactions for the thermal atomic layer deposition of ScSi on itself. The slab was cut from the crystal at rev-vdW-DF2's lattice (a = 3.975, b = 9.870, c = 3.658 Å), and is 7.6 Å thick, with its lowest 50% of atoms held and Sc and Si outermost. In rev-vdW-DF2 it had the lowest surface energy of 26 endings of 9 low-index faces that aren't polar, each in its smallest cell, at chemical potentials midway between those of the film's equilibria with its two neighbouring solids. In rev-vdW-DF2's tests of this slab with Cl, CO and an adatom, a finer k-mesh than the energies' moved an energy of adsorption by up to 0.01 eV (0.6%), a wider cell (where the site was the same) by 0.007 eV (0.3%), and more held layers by 0.02 eV (1.1%), where the percentages are of those energies' mean size. Its low work function can bring the program's warning of density in the vacuum, but 7.5 Å more vacuum moved the energies of HN(CH₃)₂, CH₃ and Br by at most 0.001 eV (0.1% of their binding).", "method": "Plane-wave PAW DFT in our DFT code. rev-vdW-DF2 made the structures and vibrations, from starts that learned potentials proposed, and r²SCAN+rVV10, optB88-vdW and RPBE are single points on those structures. optB88-vdW is close kin to rev-vdW-DF2, so their agreement shows little, and RPBE has no dispersion, so it binds large fragments too weakly. A star marks what is adsorbed. Each fragment is alone in its cell on a clean face, where a film that grows is crowded and rough. Energies are electronic, with no zero-point energy unless they say so. The slab is Sc32Si32, with its lowest 32 atoms held, in a cell of 1.16 nm² by 25 Å, with a dipole correction. Its k-mesh is 2×2 shifted for structures and 3×3 for energies, which are extrapolated from a Gaussian smearing of 0.2 eV. Each energy had a search for lower electronic states. rev-vdW-DF2's also tested for a magnet, and the other methods have spin only where it found one. Reactants and products are each at their lowest found, and apart, from runs that aren't among those timed here.", "search": "The learned potential PET-MAD began 36 scans and 80 guesses with the bonds half made, and refined the lowest.", "known_errors": ["Against 9 binding energies of H, O and small molecules on Ru, Rh and Ir, derived from measurements, the mean absolute error was 0.33 eV (29% of the mean size) in rev-vdW-DF2, 0.49 (43%) in r²SCAN+rVV10, 0.33 (29%) in optB88-vdW and 0.29 (25%) in RPBE. In rev-vdW-DF2, all of them were too strong. RPBE's error is mostly that of NH₃ and two alkanes, which it binds too weakly or not at all. In rev-vdW-DF2, 7 differences between them of over 0.2 eV (0.61 on average) were 25% off, and 100% had the right sign. So rev-vdW-DF2 missed our pass mark (0.2 eV and 25%, with differences under 50% off and 85% right in sign). Trends between faces are barely tested. No measured case had a halogen, a precursor or a large ligand, or was on Mo or a compound.", "A random 162 steps were searched again on PET-MAD alone, about three times as hard and from another seed. In rev-vdW-DF2 its top was over 0.1 eV lower (about 14% of a typical barrier) in 24, and that much higher in 11. Only 10 of the lower ones were converged saddles that lead to the products, and those were at most 0.5 eV lower.", "As a test of the program alone, VASP made r²SCAN+rVV10 single points on the same structures for 1099 steps of smaller fragments without spin. Its barriers differed from our DFT code's by a mean 0.004 eV (0.6% of their mean size), and by at most 0.03."], "outcome": "Its barrier is unknown, which doesn't show that the step is slow. The search with the potential found no path from these reactants to these products.", "reaction_energy_eV": {"rev-vdW-DF2": -0.75, "r²SCAN+rVV10": -0.71, "optB88-vdW": -0.81, "RPBE": -0.48, "range": "0.33 eV, 48% of their mean size (0.10 eV without RPBE)", "signs": "agree"}, "doubts": ["Some of these results are doubtful; see the notes after them."], "notes_on_the_results": {"doubts": ["SiHCl* has a pose 0.74 eV lower in rev-vdW-DF2 that counts as broken, though its Si–Cl distance is only 2.94 Å, so its energy depends on where a bond is taken to end."]}, "run_times": ["a search for a fragment's poses with the learned potential PET-MAD (67 atoms): 131 s on 16 vCPUs (AMD EPYC).", "a search for a step's saddles with the learned potential PET-MAD (67 atoms): 2,159 s on 16 vCPUs (AMD EPYC)."]}